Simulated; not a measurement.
{"formula": "Y2MnSe4", "space_group": "Fd-3m", "property": "surface energy and band edges", "of": {"face": "(1 1 0)", "termination": "half a plane of YSe2, with YMnSe2 at 2.04 Å beneath it as cut"}, "method": {"name": "r²SCAN+rVV10 on a slab, with HSE06 for the band edges that are marked so", "program": "dft", "known_error": "Magnets with a gap are untested, and on ten faces of other crystals ionisation energies were on average 0.8 eV too low in r²SCAN and 0.4 eV off in HSE06, and up to 1.7 and 1.1 too low."}, "notes": ["The slab was started in the crystal's magnetic order, and no other was tried at the face.", "The band edges are the crystal's own, and leave out the face's states in the gap.", "The moments are sizes, for each element's outermost atoms, however deep those lie. Each is within a sphere whose radius is about 0.4 of its atom's shortest bond, so a change in that bond at the face changes the value by that alone.", "The cut leaves half of one plane on each side, and a face that ends in a whole plane can have very different values.", "The cut breaks 8.5 Y–Se (2.85 Å) and 2.1 Mn–Se (2.56 Å) bonds per nm², for the two new faces together.", "The slab's atoms weren't shaken in DFT, so any distortion that orders the orbitals at the face may have been missed. In our tests with a U on six faces whose ions have a choice of orbitals, shaking lowered two surface energies, by 12 and 23%.", "The slab is bare and stoichiometric. A learned potential (PET-OMat) chose its cut and starting positions, from which r²SCAN+rVV10 relaxed it, with its middle held. A reconstruction may have been missed.", "The remaining notes are on the crystal's structure and ground state.", "Without a U, the gap in r²SCAN+rVV10 of a compound with moments on an open d shell can be several times too narrow.", "r²SCAN+rVV10 can choose the wrong magnetic order, or give one to a crystal that really has none."], "caution": "Some of these results are doubtful; see the notes after them.", "structure": {"origin_choice": 2, "cell": {"a": 11.53}, "sites": [["Y", "16c", 0, 0, 0], ["Mn", "8b", 0.375, 0.375, 0.375], ["Se", "32e", 0.247, 0.247, 0.247]], "relaxed_in": "r²SCAN+rVV10", "starting_structure": "a calculated one, made by putting other elements into a structure from the Materials Project or the Crystallography Open Database and relaxing it with the learned potential PET-OMat", "slab": {"atoms": 84, "thickness_A": 24.5, "surface_cell": {"a": 8.15, "b": 11.53, "gamma": 90.0}}}, "values": {"surface_energy_J_per_m2": 0.95, "ionisation_energy_eV": 6.28, "electron_affinity_eV": 4.77, "ionisation_energy_hse06_eV": 6.68, "electron_affinity_hse06_eV": 4.66, "gap_at_face_eV": 0.58, "filled_surface_states_above_valence_top_eV": 0.93, "tensile_surface_stress_averaged_over_directions_N_per_m": 0.2, "outer_atoms_move_out_from_slab_middle_A": {"Se": {"least": -0.02, "greatest": 0.12}, "Y": -0.41}, "moment_within_spheres_of_topmost_atoms_μB": {"Mn": 4.29}, "their_moment_within_spheres_in_the_crystal_μB": {"Mn": 4.34}}, "ground_state": {"method": "r²SCAN+rVV10", "program": "dft", "energy_above_hull_meV_per_atom": 20, "magnetic_order": "antiferromagnetic"}, "notes_on_the_results": {"notes": ["Relaxing moves Mn atoms by up to 1.8 Å, so the values are of a face that has rearranged, and may no longer end as it was cut.", "Another cut of this face, which the learned potential puts about as low or lower, wasn't calculated to the end or failed a check."]}, "run_times": {"this_property": ["The learned potential PET-OMat, first guess at the structure, which DFT may not use (28 atoms): 8 s on 4 vCPUs (AMD EPYC).", "The learned potential PET-OMat, screening and relaxations of candidate slabs, 4 runs: from 77 s (at most 96 atoms, 1 face) to 4.4 min (at most 96 atoms, 7 faces) on 16 vCPUs (AMD EPYC), summing to 10 min.", "r²SCAN+rVV10 single point, 19 runs (spin-polarised): from 12 s (28 atoms, 18 k-points) to 17 min (84 atoms, 35 k-points, cell with vacuum) on 16 vCPUs (AMD EPYC), summing to 65 min.", "r²SCAN+rVV10 relaxation in a fixed cell, 6 runs (spin-polarised, cell with vacuum): from 1.7 min (56 atoms, 2 k-points, 7 steps) to 5.5 min (112 atoms, 2 k-points, 7 steps) on 16 vCPUs (AMD EPYC), summing to 20 min.", "r²SCAN+rVV10 single point with band energies, 4 runs (spin-polarised): from 17 s (28 atoms, 18 k-points, bands at 1 k-point) to 16 min (112 atoms, 6 k-points, bands at 17 k-points, cell with vacuum) on 16 vCPUs (AMD EPYC), summing to 31 min.", "HSE06 single point (28 atoms, 8 k-points, spin-polarised): 38 s on 32 vCPUs (AMD EPYC).", "HSE06 single point, 3 runs (56 atoms, spin-polarised, cell with vacuum): from 3.6 min (2 k-points) to 6.4 min (4 k-points) on 16 vCPUs (AMD EPYC), summing to 14 min.", "Together these used 38 vCPU-hours.", "These runs were for 4 cuts of its faces together."]}}